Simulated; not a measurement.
{"formula": "PbB4O7", "space_group": "Pmn2_1", "property": "relaxed structure and ground state", "method": {"name": "RPBE", "program": "dft", "in_general": "The crystal is relaxed with density functional theory in a plane-wave PAW code, using RPBE, a GGA functional, with spin. DFT starts from a learned potential's guess (PET-MAD or PET-OMat) where that lies near the starting structure, and from the starting structure too where the guess goes far. A few collinear magnetic orders are tried wherever a moment survives, and the relaxation keeps the starting symmetry unless such an order lowers it. All this is at 0 K, for perfectly ordered crystals, without zero-point energy, spin–orbit coupling, a Hubbard U or long-range dispersion forces.", "caveats": ["Spin–orbit coupling, which is left out, may narrow this gap. In our tests on 186 insulators with lead, pooled over methods from PBE and r²SCAN to hybrids and G₀W₀, it took 0.3 eV off the gap in the median, and up to 1.4."]}, "values": {"volume_Å3_per_atom": 9.08, "density_g_per_cm3": 5.52, "formation_energy_eV_per_atom": -2.055, "band_gap_eV": 4.29, "least_direct_gap_eV": 4.85, "magnetic_order": "none"}, "structure": {"cell": {"a": 11.073, "b": 4.544, "c": 4.334}, "sites": [["Pb", "2a", 0, 0.1892, 0], ["B", "4b", 0.1224, 0.6737, 0.4831], ["B", "4b", 0.2486, 0.8241, 0.9517], ["O", "2a", 0, 0.7575, 0.3773], ["O", "4b", 0.1376, 0.735, 0.8106], ["O", "4b", 0.146, 0.3626, 0.4126], ["O", "4b", 0.2173, 0.8749, 0.3056]], "relaxed_in": "RPBE", "starting_structure": "a measured one from the Crystallography Open Database", "before_relaxation": {"space_group": "Pmn2_1", "cell": {"a": 10.86, "b": 4.463, "c": 4.251}, "sites": [["Pb", "2a", 0, 0.1984, 0], ["B", "4b", 0.1224, 0.675, 0.4932], ["B", "4b", 0.2479, 0.82, 0.9652], ["O", "2a", 0, 0.765, 0.3842], ["O", "4b", 0.1361, 0.73, 0.8252], ["O", "4b", 0.1448, 0.362, 0.4182], ["O", "4b", 0.2195, 0.872, 0.3182]]}}, "measured": ["Measured at 293 K: a = 10.860 Å, b = 4.463 Å and c = 4.251 Å (Corker and Glazer, Acta Crystallographica B, 1996; COD 2101476). The relaxed volume is 5.8% larger. In the measured cell, the relaxed fractional coordinates put every atom within 0.06 Å of its measured place."], "notes_on_the_results": {"notes": ["Relaxed PbB₄O₇: space group Pmn2_1, 24 atoms in the primitive cell, 9.08 Å³ per atom, 5.52 g/cm³", "Neighbours: Pb has 12 O (5 at 2.54 to 2.69 and 7 at 3.02 to 3.12 Å) [3 more O at 3.26 to 3.34 Å]. B1 and B2 have 4 O at 1.43 to 1.59 Å. O1 and O3 have 2 B at 1.45 to 1.48 Å (133° apart) and 1 Pb at 2.54 to 2.55 Å. O2 has 2 B at 1.43 and 1.46 Å (125° apart) and 2 Pb at 2.69 and 3.02 Å. O4 has 3 B (1 at 1.55 and 2 at 1.59 Å). The shortest Pb–B distance is 3.22 Å.", "Formation energy: −2.055 eV per atom, from fcc Pb (space group Fm-3m), α-rhombohedral B (space group R-3m) and O₂ molecules.", "Magnetism: no moments survive from a start with parallel spins.", "Band gap (RPBE): 4.29 eV, indirect, from the zone-boundary point k = (0, 0.5, 0) to Γ. The least direct gap is 4.85 eV, at Γ. Spin–orbit coupling, which is left out, may narrow this gap. In our tests on 186 insulators with lead, pooled over methods from PBE and r²SCAN to hybrids and G₀W₀, it took 0.3 eV off the gap in the median, and up to 1.4. Here k is in the reciprocal axes of the conventional cell."]}, "run_times": {"this_calculation": ["RPBE single point, 2 runs (24 atoms): 21 s (192 k-points) and 46 s (60 k-points, spin-polarised) on 4 vCPUs.", "RPBE relaxation (24 atoms, 60 k-points, 7 steps): 39 s on 4 vCPUs (AMD EPYC).", "RPBE single point with band energies (24 atoms, 48 k-points, bands at 84 k-points): 13 s on 16 vCPUs (AMD EPYC).", "RPBE single point with band energies (24 atoms, 48 k-points, bands at 25 k-points): 23 s on 4 vCPUs (AMD EPYC).", "Together these used 12 vCPU-minutes."]}}